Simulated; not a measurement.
{"formula": "Ag2V4O11", "space_group": "C2/m", "property": "vacancy", "of": {"defect": "Ag vacancy", "charge": 0}, "method": {"name": "r²SCAN supercell, relaxed in a fixed cell", "program": "dft", "known_error": "In 25 pure metals the vacancy's energy was 0.3 eV from the measured one on average and up to 1.1 eV off, and five vacancies other than O's in compounds with a gap were 0.2 to 1.1 eV too low; no alloy or metallic compound was checked, and of magnetic compounds only two oxides, whose O vacancies were 0.3 and 0.9 eV too high."}, "notes": ["It is in a supercell of 102 atoms that repeats every 10.1 Å.", "In the compound the chemical potential of Ag is at most its element's, and wherever it is lower, the vacancy costs less by as much.", "Only the neutral defect was calculated, though in a crystal with a gap a charged one may cost less.", "The remaining notes are on the crystal's structure and ground state.", "r²SCAN puts Cu's and Ag's filled d levels too high, so such a compound's gap is typically 0.8 to 1.5 eV too narrow, and can close."], "caution": "Some of these results are doubtful; see the notes after them.", "structure": {"cell": {"a": 15.271, "b": 3.542, "c": 9.449, "beta": 127.24}, "sites": [["Ag", "4i", 0.1172, 0, 0.7261], ["V", "4i", 0.1461, 0, 0.15], ["V", "4i", 0.3663, 0, 0.5776], ["O", "2a", 0, 0, 0], ["O", "4i", 0.1652, 0, 0.4092], ["O", "4i", 0.1782, 0, 0.0172], ["O", "4i", 0.3187, 0, 0.3584], ["O", "4i", 0.3465, 0, 0.7819], ["O", "4i", 0.5005, 0, 0.3119]], "relaxed_in": "r²SCAN", "starting_structure": "a measured one from the Crystallography Open Database"}, "values": {"formation_energy_with_its_atom_put_in_its_element_eV": 1.55, "the_same_with_no_atom_moved_eV": 1.83, "element_as": "fcc Ag (space group Fm-3m)", "change_of_net_moment_muB": 1.0}, "ground_state": {"method": "r²SCAN", "program": "dft", "energy_above_hull_meV_per_atom": 4, "magnetic_order": "none"}, "notes_on_the_results": {"notes": ["Relaxing moves the nearest atoms: 5 O by between 0.01 Å inwards and 0.11 Å outwards.", "The crystal's gap in r²SCAN is 0.82 eV, and the vacancy leaves 1.0 holes in the valence band or near it.", "Many real oxides, nitrides and halides trap a hole on one or two anions beside a cation's vacancy, and a functional without exact exchange tends to spread it. So such a vacancy's empty levels may lie much deeper in the gap, and nothing here shows that it is a shallow acceptor.", "A learned potential (PET-OMat) gave DFT its first guess. It also pushed the atoms around this vacancy to look for other minima, and the lowest that it reached in that way led DFT to the same energy as another starting structure."]}, "run_times": {"this_property": ["The learned potential PET-OMat, relaxations of a supercell with a vacancy (101 atoms, 1 defect position): 5.3 min on 16 vCPUs (AMD EPYC).", "r²SCAN relaxation in a fixed cell, 5 runs (8 k-points): from 2.3 min (102 atoms, 8 steps) to 4.7 min (101 atoms, 11 steps) on 16 vCPUs (Intel Xeon), summing to 19 min.", "r²SCAN single point, 7 runs (101 atoms, spin-polarised): from 92 s (8 k-points) to 12 min (36 k-points) on 16 vCPUs (Intel Xeon), summing to 26 min.", "r²SCAN single point, 2 runs (17 atoms): 7 s (48 k-points) and 41 s (216 k-points) on 4 vCPUs.", "Together these used 13 vCPU-hours.", "Its runs, timed or not, include those on the perfect crystal, but not any shared ones behind its element's energy."]}}